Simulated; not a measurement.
{"formula": "K3Ag2CdCl9", "space_group": "P-3m1", "property": "orbital make-up of the electronic states", "method": {"name": "r²SCAN+rVV10, with Löwdin's projections of the states", "program": "our DFT code", "known_error": "In our tests on 61 crystals, our DFT code and VASP agreed within 0.05 eV on a centre and 1 point on a share nine times in ten, but another choice of orbitals often changes a share by 10 to 60% of itself, and typically moves a centre by 0.1 eV, or by 0.3 for an early metal's d and 0.7 for a metal's p."}, "notes": ["Our DFT code projects the states on free atoms' orbitals, made orthogonal by Löwdin's method, and our own script averages over energy, so counts and shares are approximate.", "A shell's centre is the mean energy of the middle 80% of its filled states, over all its element's atoms, and its marks are the means around their 10% and 90% points. Its count includes its share of the bonds, so a formally empty shell has one too.", "In our tests against measurement (in arXiv:1505.05245 and arXiv:2007.11150), r²SCAN put the d states of Zn and Cd 1.6 to 3.2 eV too high.", "Energies are from the Fermi level, and states are counted down to −12 eV, or −17 for K 3p, Cd 4d and Cl 3p. A shell may have gaps between its marks, so its centre is a mean and needn't be a level. Weight in a distant band can pull a mark far out, and the centre too.", "Densities of states are of both spins, and are converged to about 5%, except beside narrow peaks and in dips. Those at the Fermi level are averaged over about 0.1 eV, so beside a steep edge they take in its tail.", "The empty d shell of K isn't projected on, though those of Ca, Sr and Ba are. So the other atoms' figures take in part of that weight, and can read up to about a fifth higher than they would beside one of those three.", "The rest of the states lies in shells that aren't named, such as most elements' outer s, or in no orbital, as between the atoms. Most metals' empty p shells aren't projected on, so their neighbours' counts and shares take in part of that weight."], "caution": "The crystal's structure or ground state is in some doubt; see the notes after the results.", "structure": {"cell": {"a": 7.168, "c": 8.794}, "sites": [["K", "1a", 0, 0, 0], ["K", "2d", "1/3", "2/3", 0.3367], ["Ag", "2d", "1/3", "2/3", 0.8392], ["Cd", "1b", 0, 0, 0.5], ["Cl", "3e", 0.5, 0, 0], ["Cl", "6i", 0.1676, 0.8324, 0.6695]], "relaxed_in": "r²SCAN+rVV10", "starting_structure": "a calculated one from the Alexandria database"}, "values": {"filled_shells": {"K 3p": {"electrons_per_atom": 6.0, "centre_eV": -12.77, "lower_mark_eV": -12.8, "upper_mark_eV": -12.7}, "Ag 4d": {"electrons_per_atom": 9.5, "centre_eV": -3.62, "lower_mark_eV": -5.1, "upper_mark_eV": -1.5}, "Cd 4d": {"electrons_per_atom": 10.0, "centre_eV": -7.74, "lower_mark_eV": -7.9, "upper_mark_eV": -7.0}, "Cl 3p": {"electrons_per_atom": 5.6, "centre_eV": -2.42, "lower_mark_eV": -4.7, "upper_mark_eV": -1.3}}, "states_at_the_fermi_level_per_eV_per_atom": 0.21, "mean_states_per_eV_per_atom_in_ranges_from_the_fermi_level": {"−1.5 to 0 eV": 0.44, "−0.3 to 0 eV": 0.17, "0 to 0.3 eV": 0.3, "0 to 1.5 eV": 0.089}, "shares_at_the_fermi_level_percent": {"Cl 3p": 61, "Ag 4d": 34, "Cd 4d": 1, "the rest": 3}, "states_at_the_fermi_level_per_eV_per_atom_of_its_element": {"Ag 4d": 0.55, "Cd 4d": 0.023, "Cl 3p": 0.22}}, "ground_state": {"method": "r²SCAN+rVV10", "program": "our DFT code", "energy_above_hull_meV_per_atom": 46, "magnetic_order": "none"}, "notes_on_the_results": {"notes": ["Within 1.5 eV of the Fermi level the density of states, per eV and atom and averaged over about 0.1 eV, is highest (1.61) at the lower end of that range. Within 1.5 eV of the Fermi level it is lowest (0.000) at the upper end of that range.", "The remaining notes are on the crystal's structure and ground state.", "The ground state's Fermi level lies about 0.5 eV below a gap of about 2.4 eV, with 2 holes between them for every 15 atoms.", "By the formula's charges, there are holes on its Ag or its anions, which r²SCAN+rVV10 may spread too far. So the real crystal may have moments or a gap, as most other salts with such holes do in our calculations."]}, "run_times": {"this_property": ["Our DFT code, r²SCAN+rVV10 single point with density of states (15 atoms, 144 k-points, 968-point k-mesh for the density of states): 46 s on 16 vCPUs (Intel Xeon)."]}}